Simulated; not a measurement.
{"formula": "Ag4SbTe", "space_group": "P4/mmm", "property": "electric field gradients and quadrupole couplings", "method": {"name": "r²SCAN", "program": "dft", "known_error": "In our tests on 74 crystals, 83 quadrupole couplings of various elements lay typically 10% from the measured ones, and within 25% four times in five, though small ones can be far off."}, "notes": ["The gradients are for atoms at rest. Vzz is the tensor's principal value of largest size. A coupling is the size of eQVzz/h, for the isotope's tabulated quadrupole moment Q (Stone, IAEA, INDC(NDS)-0833, 2021).", "Spin–orbit coupling is left out, which can move the gradients at and beside Sb and Te. In our tests it moved some heavy elements' by next to nothing, and Bi's in Bi₂Se₃ by over half."], "caution": "Some of these results are doubtful; see the notes after them.", "structure": {"cell": {"a": 4.345, "c": 7.572}, "sites": [["Ag", "4i", 0, 0.5, 0.241], ["Sb", "1a", 0, 0, 0], ["Te", "1d", 0.5, 0.5, 0.5]], "relaxed_in": "r²SCAN", "starting_structure": "a calculated one from the Alexandria database"}, "values": {"sites": {"Ag": {"Vzz_1e21_V_per_m2": -1.02, "asymmetry": 0.08}, "Sb": {"Vzz_1e21_V_per_m2": -7.88, "asymmetry": 0.0, "Vzz_axis": "along c", "isotope": "121Sb", "quadrupole_coupling_size_MHz": 103, "highest_NQR_line_MHz": 31.0}, "Te": {"Vzz_1e21_V_per_m2": 19.1, "asymmetry": 0.0}}}, "ground_state": {"method": "r²SCAN", "program": "dft", "energy_above_hull_meV_per_atom": 83, "magnetic_order": "none"}, "notes_on_the_results": {"notes": ["At Sb, a coarser mesh of k-points changes the gradient by 7%.", "By Löwdin's projections, Sb's p orbital along the axis of Vzz holds 1.42 electrons, and the two across it 1.30 each on average. These counts move charge from anions to cations, so they compare only between sites with like neighbours, and to about 0.03 electron. In our tests an imbalance of under 0.2 electron followed the gradient poorly.", "At Ag and Te, a coarser mesh of k-points may change the gradient by up to a quarter, or by 0.04 × 10²¹ V/m² where it is small."]}, "run_times": {"this_property": ["r²SCAN single point with electric field gradients (6 atoms, 2,744 k-points): 7 s on 16 vCPUs (AMD EPYC).", "r²SCAN single point with electric field gradients (6 atoms, 1,280 k-points): 35 s on 4 vCPUs (Intel Xeon).", "r²SCAN single point (6 atoms, 640 k-points): 39 s on 4 vCPUs (Intel Xeon).", "Together these used 6.8 vCPU-minutes."]}}